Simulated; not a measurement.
{"formula": "Sr2La2Cu3FeO10", "space_group": "Pbam", "property": "magnetic ground state among collinear orders", "method": {"name": "r²SCAN+U (U = 2.5 eV on Fe)", "program": "dft", "known_error": "On oxides and halides with a U in our tests, it told rightly whether a magnet has a net moment or is an antiferromagnet in 158 of 184, missed measured ordered moments by 0.3 μB on average, and gave an order to 10 of 11 that really have none. Its competing phases and elements may have used any of our builds. Put on one zero, their energies agreed within 0.13 meV per atom in nine of ten, but about one magnetic run in fifty ended in another state."}, "notes": ["The moments are spins alone, and a site's is that within a sphere whose radius is about 0.4 of its atom's shortest bond.", "A label such as Cu2 counts that element's sites, in the structure's order."], "caution": "Some of these results are doubtful; see the notes after them.", "structure": {"cell": {"a": 10.75, "b": 10.747, "c": 3.891}, "sites": [["Sr", "4g", 0.0247, 0.2535, 0], ["La", "4g", 0.2434, 0.529, 0], ["Cu", "2b", 0, 0, 0.5], ["Cu", "4h", 0.2242, 0.777, 0.5], ["Fe", "2d", 0, 0.5, 0.5], ["O", "2a", 0, 0, 0], ["O", "2c", 0, 0.5, 0], ["O", "4g", 0.2232, 0.7807, 0], ["O", "4h", 0.1038, 0.6526, 0.5], ["O", "4h", 0.1283, 0.114, 0.5], ["O", "4h", 0.1607, 0.4061, 0.5]], "relaxed_in": "r²SCAN+U (U = 2.5 eV on Fe)", "starting_structure": "a calculated one from the Materials Project"}, "values": {"magnetic_order": "antiferromagnetic", "kind_of_order_is_decided_in_this_method": true, "net_moment_μB_per_formula_unit": 0.0, "site_moments_μB": {"Cu2": [0.22, -0.22], "Fe": [3.82, -3.82], "O4": [0.06, -0.06], "O6": [0.05, -0.05]}, "list_of_orders": [{"order": "the ground state's order (spins opposed in all of the Fe–Fe pairs at 3.90 Å and none at 7.60 Å)", "energy_meV_per_magnetic_atom": -98}, {"order": "spins opposed in all of the Fe–Fe pairs at 3.90 Å and all at 7.60 Å", "energy_meV_per_magnetic_atom": -76}, {"order": "spins opposed in none of the Fe–Fe pairs at 3.90 Å and all at 7.60 Å", "energy_meV_per_magnetic_atom": -26}, {"order": "parallel spins", "energy_meV_per_magnetic_atom": 0}]}, "ground_state": {"method": "r²SCAN+U", "program": "dft", "energy_above_hull_meV_per_atom": 0}, "notes_on_the_results": {"notes": ["By their coarse meshes of k-points, the list's energies can be several meV off.", "Spins are opposed in all of the Fe–Fe pairs at 3.89 Å. The spins form alternating (001) layers, 3.9 Å apart. The pairs that O bridges at over 140° are Cu–O–Fe at 3.81 Å (162°) and 3.83 Å (170°), all opposed; Cu–O–Cu at 3.89 Å (178°), all opposed; and Fe–O–Fe at 3.89 Å (180°), all opposed.", "This is the lowest state found from 14 collinear starts. The list's distances and energies, per Fe, are from rougher runs with fewer k-points, on the structure relaxed from parallel spins. With the two compared states relaxed and with the full k-points, this state lies 102 meV per Fe below parallel spins. The list leaves out further states, from −68 up.", "The electrons with a U may settle in several states, and this is the lowest that a search found in this cell. A run that starts from free atoms' orbitals, with high parallel spins, ends instead in another metallic state. That lies 2 meV per atom above the lowest state that a search of the orbitals finds, with both on a starting guess that a learned potential had relaxed and DFT hadn't.", "The crystal comes out as a metal with its U, which suits insulators: a U favours moments, and an order of charges or orbitals that would open a gap can be missed."]}}